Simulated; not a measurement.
{"formula": "RaPaO3", "space_group": "Pnma", "property": "band gap", "method": {"name": "HSE06, without phonons or spin–orbit coupling", "program": "dft", "known_error": "We have no test on such magnets, and in our tests on four magnetic dioxides of actinides HSE06 missed the measured gap by 0.3 eV on average."}, "notes": ["Spin–orbit coupling, which is left out, splits a partly filled f shell, and may change this gap markedly.", "Coordinates of k are in the reciprocal axes of the conventional cell.", "The remaining notes are on the crystal's structure and ground state.", "Rough estimates, from structures that learned potentials relaxed, put some other structures of this formula higher, and DFT didn't calculate them.", "Nearly all the compounds of Ra from which the hull is built are copies of like elements' compounds, so a missing competing phase is likelier than usual.", "Few compounds of Pa have been made, so a missing competing phase is likelier than usual.", "A partly filled 5f shell has several states in r²SCAN, and a calculation can end in one that is up to 0.1 eV per atom above the lowest, with another gap and another ranking of the magnetic orders.", "r²SCAN puts the filled 5f levels of protactinium too high and the empty ones too low, so the real gap may be much wider than r²SCAN's, as it was by 1.5 to 2 eV in our tests of three dioxides.", "r²SCAN can choose the wrong magnetic order, or give one to a crystal that really has none."], "caution": "The crystal's structure or ground state is in some doubt; see the notes after the results.", "values": {"band_gap_eV": 1.75, "gap_type": "direct", "valence_top_at": "Γ", "conduction_bottom_at": "Γ", "least_direct_gap_eV": 1.75, "band_gap_with_spin_orbit_eV": null, "sizes_of_the_largest_moments_within_atomic_spheres_μB": {"Pa": 0.78}}, "structure": {"cell": {"a": 6.354, "b": 8.966, "c": 6.395}, "sites": [["Ra", "4c", 0.0079, 0.25, 0.4949], ["Pa", "4a", 0, 0, 0], ["O", "4c", 0.4939, 0.25, 0.5654], ["O", "8d", 0.2378, 0.5357, 0.7381]], "relaxed_in": "r²SCAN", "starting_structure": "a guess, made by putting other elements into another crystal's structure, with its cell estimated from like compounds, by learned potentials and a fit to DFT's volumes"}, "ground_state": {"method": "r²SCAN", "program": "dft", "energy_above_hull_meV_per_atom": 0, "band_gap_eV": 0.72, "band_gap_with_spin_orbit_eV": 0.59, "magnetic_order": "antiferromagnetic"}, "notes_on_the_results": {"notes": ["The valence bands are as high at a point near k = (0.28, 0, 0.17), to within 0.01 eV.", "HSE06 with spin–orbit coupling isn't set up here for magnets. The change that the coupling makes in r²SCAN would leave a gap of 1.62 eV, but what it does to this partly filled shell there needn't hold in HSE06.", "The remaining notes are on the crystal's structure and ground state.", "The ground state's moments on protactinium are the spins alone, without the orbital moments that spin–orbit coupling brings. The real moments on protactinium, and their order, may be quite different, or they may vanish."]}, "run_times": {"this_property": ["HSE06 single point with band energies, 2 runs (20 atoms, 18 k-points, bands at 7 k-points, spin-polarised): 19 to 21 min each on 32 vCPUs (Intel Xeon).", "PBEsol+U single point, 2 runs (20 atoms, 8 k-points, spin-polarised): 47 s to 1.9 min each on 4 vCPUs (Intel Xeon).", "PBEsol+U search for the lowest filling of the orbitals (20 atoms, 8 k-points, spin-polarised, light settings): 67 s on 4 vCPUs (Intel Xeon).", "Together these used 22 vCPU-hours."]}}